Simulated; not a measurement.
{"formula": "ZrCoH3", "space_group": "Cmcm", "property": "electric field gradients and quadrupole couplings", "method": {"name": "r²SCAN", "program": "dft", "known_error": "In our tests on 74 crystals, none a known magnet or with a U, 83 quadrupole couplings lay typically 10% from the measured ones, but small ones can be far off, and in four salts with nearly degenerate d orbitals Fe's Mössbauer splittings were mostly 1.6 to 3 times too large."}, "notes": ["The gradients are for atoms at rest. Vzz is the tensor's principal value of largest size. A coupling is the size of eQVzz/h, for the isotope's tabulated quadrupole moment Q (Stone, IAEA, INDC(NDS)-0833, 2021). A site's number counts its element's sites in the structure's order.", "Our tests had no ²H.", "The remaining notes are on the crystal's structure and ground state.", "r²SCAN can give a metal moments that are too large, or that the real one lacks, and can choose the wrong order."], "caution": "Some of these results are doubtful; see the notes after them.", "structure": {"cell": {"a": 3.496, "b": 10.507, "c": 4.348}, "sites": [["Zr", "4c", 0, 0.1319, 0.25], ["Co", "4c", 0, 0.4252, 0.25], ["H", "4c", 0, 0.9249, 0.25], ["H", "8f", 0, 0.3113, 0.5019]], "relaxed_in": "r²SCAN", "starting_structure": "a calculated one from the Materials Project"}, "values": {"sites": {"Zr": {"Vzz_1e21_V_per_m2": -3.45, "asymmetry": 0.58, "isotope": "91Zr", "quadrupole_coupling_size_MHz": 14.7, "highest_NQR_line_MHz": 4.16}, "Co": {"Vzz_1e21_V_per_m2": 6.21, "asymmetry": 0.4, "Vzz_axis": "towards a neighbouring H", "isotope": "59Co", "quadrupole_coupling_size_MHz": 63.1, "highest_NQR_line_MHz": 13.3}, "H1": {"Vzz_1e21_V_per_m2": 0.48, "asymmetry": 0.16, "isotope": "2H", "quadrupole_coupling_size_MHz": 0.033, "highest_NQR_line_MHz": 0.026}, "H2": {"Vzz_1e21_V_per_m2": 0.36, "asymmetry": 0.02, "isotope": "2H", "quadrupole_coupling_size_MHz": 0.025, "highest_NQR_line_MHz": 0.019}}}, "ground_state": {"method": "r²SCAN", "program": "dft", "energy_above_hull_meV_per_atom": 0, "magnetic_order": "antiferromagnetic"}, "notes_on_the_results": {"notes": ["By Löwdin's projections, Co's d orbitals hold 7.86 electrons, and dxy + dx²−y² − (dxz + dyz)/2 − dz² is +0.07, with z along the axis of Vzz. These counts move charge from anions to cations, so they compare only between sites with like neighbours, and to about 0.03 electron. A positive imbalance makes Vzz more positive, but uneven p orbitals, which aren't counted, often outweigh it.", "At Zr, H1 and H2, a coarser mesh of k-points may change the gradient by up to a quarter, or by 0.04 × 10²¹ V/m² where it is small.", "The gradients are those of the magnetic state, whose order, uneven filling of the orbitals or slight distortion can give a site a gradient or an asymmetry that the structure's symmetry forbids. Where it makes a site's atoms differ, the largest is given. Vzz runs from +0.33 to +0.36 at H2. An NQR line leaves out the hyperfine field of that order, which would split it.", "The remaining notes are on the crystal's structure and ground state.", "In its magnetic order, a distortion strains the crystal by up to 0.4% and shifts atoms by up to 0.01 Å, which is averaged out in the structure that is given."]}, "run_times": {"this_property": ["r²SCAN single point with electric field gradients, 2 runs (20 atoms, spin-polarised): 91 s (630 k-points) and 3.0 min (1,404 k-points) on 16 vCPUs (AMD EPYC).", "r²SCAN single point (20 atoms, 630 k-points, spin-polarised): 1.9 min on 16 vCPUs (AMD EPYC).", "Together these used 1.7 vCPU-hours."]}}